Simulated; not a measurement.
{"formula": "SnF4", "space_group": "I4/mmm", "property": "relaxed structure and ground state", "method": {"name": "SCAN", "program": "VASP 6.6.1", "in_general": "The crystal is relaxed with density functional theory in VASP, a plane-wave PAW code, using SCAN, a meta-GGA functional, with spin. DFT starts from a learned potential's guess (PET-MAD or PET-OMat) where that lies near the starting structure, and from the starting structure too where the guess goes far. A few collinear magnetic orders are tried wherever a moment survives, and the relaxation keeps the starting symmetry unless such an order lowers it. All this is at 0 K, for perfectly ordered crystals, without zero-point energy, spin–orbit coupling, a Hubbard U or long-range dispersion forces. VASP gives the energies, forces and stresses, and our own optimiser moves the atoms and the cell, with the stress corrected for the finite cutoff."}, "values": {"volume_Å3_per_atom": 12.9, "density_g_per_cm3": 5.01, "formation_energy_eV_per_atom": -2.591, "band_gap_eV": 4.1, "least_direct_gap_eV": 4.31, "magnetic_order": "none"}, "structure": {"cell": {"a": 4.071, "c": 7.784}, "sites": [["Sn", "2a", 0, 0, 0], ["F", "4c", 0, 0.5, 0], ["F", "4e", 0, 0, 0.2426]], "relaxed_in": "SCAN", "starting_structure": "a measured one from the Crystallography Open Database", "before_relaxation": {"space_group": "I4/mmm", "cell": {"a": 4.05, "c": 7.93}, "sites": [["Sn", "2a", 0, 0, 0], ["F", "4c", 0, 0.5, 0], ["F", "4e", 0, 0, 0.237]]}}, "measured": ["Measured at an unlisted temperature: a = 4.050 Å and c = 7.930 Å (Naturwissenschaften 49, 254, 1962; COD 1528582). The relaxed volume is 0.8% smaller. In the measured cell, the relaxed fractional coordinates put every atom within 0.05 Å of its measured place."], "notes_on_the_results": {"notes": ["Relaxed SnF₄: space group I4/mmm, 5 atoms in the primitive cell, 12.90 Å³ per atom, 5.01 g/cm³", "Neighbours: Sn has 6 F (2 at 1.89 and 4 at 2.04 Å) [SnF₆ octahedron]. F1 has 2 Sn at 2.04 Å (180° apart). F2 has 1 Sn at 1.89 Å.", "The strongest bonds, judged by their lengths, form layers, and the shortest contact between those is F–F at 2.86 Å.", "Formation energy: −2.591 eV per atom, from grey Sn (space group Fd-3m) and F₂ molecules.", "Magnetism: no moments survive from a start with parallel spins.", "Band gap (SCAN): 4.10 eV, indirect, from the zone-boundary point k = (0.5, 0.5, 0) to Γ. The least direct gap is 4.31 eV, at Γ. Here k is in the reciprocal axes of the conventional cell."]}, "run_times": {"this_calculation": ["VASP, SCAN single point (5 atoms, 75 k-points, spin-polarised, light settings): 75 s on 4 vCPUs (AMD EPYC).", "The learned potential PET-OMat, finite-difference Hessian to precondition DFT's relaxation, 2 runs (5 atoms): 8 s each on 4 vCPUs (AMD EPYC).", "VASP, SCAN relaxation, 2 runs (5 atoms): 2.9 min (75 k-points, 4 steps) and 4.0 min (288 k-points, 3 steps) on 4 vCPUs (AMD EPYC).", "VASP, SCAN single point with band energies (5 atoms, 128 k-points, bands at 97 k-points): 3.3 min on 4 vCPUs (AMD EPYC).", "Together these used 47 vCPU-minutes."]}}